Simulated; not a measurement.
{"formula": "YbRu2P2", "space_group": "I4/mmm", "property": "shifts of the vibrations at Γ with pressure", "method": {"name": "harmonic modes at Γ, from force constants by perturbation theory in r²SCAN, in cells with 2% less and more volume, with the shape and atoms relaxed", "program": "The DFT code, with our own scripts for the modes and their slopes", "known_error": "In our only test on a metal, Sb, the slope was nearly twice the measured one, while in 14 insulators without moments, half of 62 measured slopes, all under 10 cm⁻¹ per GPa, were met within 0.4."}, "notes": ["A Grüneisen parameter is −d ln ν/d ln V, and a slope is that times the frequency over the bulk modulus, both at zero pressure and 0 K.", "In our tests, two codes' Grüneisen parameters differed by up to 0.15 for lines above 170 cm⁻¹, and mostly by up to 0.4 for those from 90 to 150, and none under 90 was compared. For a line near 90 cm⁻¹ that pressure softens fast, they were −5.9 and −4.4.", "In our tests on 20 non-magnetic metals in r²SCAN, 1.5 times the k-points along each axis changed the highest line's Grüneisen parameter by 3% or less in 18, and by 10 and 14% in the other two.", "The k-points can move a metal's low modes far: in our tests a denser mesh raised one by half in one metal, and made a large imaginary one real in another.", "The values leave out spin–orbit coupling.", "The remaining notes are on the crystal's structure and ground state.", "r²SCAN binds trivalent Yb too weakly, by about 0.6 eV for each Yb atom beyond its usual error, and divalent YbCl₂ by 0.4, in our tests against measurement. It also puts Yb's filled 4f levels too high, which narrows the gap of a compound of divalent Yb or closes it."], "caution": "Some of these results are doubtful; see the notes after them.", "values": {"highest_mode_slope_cm-1_per_GPa": 6.8, "highest_mode_gruneisen_parameter": 2.32, "least_gruneisen_parameter_of_modes_from_50_cm-1": 0.87, "modes": [{"frequency_cm-1": 104, "symmetry": "Eu", "allowed_in": "infrared", "gruneisen_parameter": 3.0, "slope_cm-1_per_GPa": 2.3, "kinetic_energy_and_motion": "Yb 60%, Ru 34%"}, {"frequency_cm-1": 137, "symmetry": "A2u", "allowed_in": "infrared", "gruneisen_parameter": 2.2, "slope_cm-1_per_GPa": 2.2, "kinetic_energy_and_motion": "Yb 60%, Ru 31%"}, {"frequency_cm-1": 154, "symmetry": "B1g", "allowed_in": "Raman", "gruneisen_parameter": 1.1, "slope_cm-1_per_GPa": 1.3, "kinetic_energy_and_motion": "Ru 100%"}, {"frequency_cm-1": 231, "symmetry": "Eg", "allowed_in": "Raman", "gruneisen_parameter": 0.87, "slope_cm-1_per_GPa": 1.5, "kinetic_energy_and_motion": "Ru 73%, P 27%"}, {"frequency_cm-1": 333, "symmetry": "A2u", "allowed_in": "infrared", "gruneisen_parameter": 1.13, "slope_cm-1_per_GPa": 2.7, "kinetic_energy_and_motion": "P 78%, Ru 22%; stretches Ru–P"}, {"frequency_cm-1": 337, "symmetry": "Eu", "allowed_in": "infrared", "gruneisen_parameter": 1.34, "slope_cm-1_per_GPa": 3.3, "kinetic_energy_and_motion": "P 80%, Ru 20%; stretches Ru–P"}, {"frequency_cm-1": 358, "symmetry": "Eg", "allowed_in": "Raman", "gruneisen_parameter": 1.22, "slope_cm-1_per_GPa": 3.2, "kinetic_energy_and_motion": "P 73%, Ru 27%; stretches Ru–P"}, {"frequency_cm-1": 402, "symmetry": "A1g", "allowed_in": "Raman", "gruneisen_parameter": 2.32, "slope_cm-1_per_GPa": 6.8, "kinetic_energy_and_motion": "P 100%; stretches P–P and Ru–P"}], "bulk_modulus_GPa": 137, "percent_change_of_axes_for_1_percent_of_volume": {"a": 0.22, "c": 0.56}}, "structure": {"cell": {"a": 4.031, "c": 9.579}, "sites": [["Yb", "2a", 0, 0, 0], ["Ru", "4d", 0, 0.5, 0.25], ["P", "4e", 0, 0, 0.3719]], "relaxed_in": "r²SCAN", "starting_structure": "a calculated one from the Materials Project"}, "ground_state": {"method": "r²SCAN", "program": "dft", "energy_above_hull_meV_per_atom": 0, "magnetic_order": "none"}, "notes_on_the_results": {"notes": ["If it's really a metal, free electrons largely hide the infrared lines.", "A separate calculation of its harmonic spectrum, by frozen waves, found no imaginary mode at its own wavevectors.", "The remaining notes are on the crystal's structure and ground state.", "Spin–orbit coupling takes the ground state's density of states at the Fermi level from 0.45 to 0.75 per eV per atom. So large a change may come from a sharp peak, and is then unreliable."]}, "run_times": {"this_property": ["r²SCAN relaxation in a fixed cell, 7 runs (5 atoms, 1,152 k-points): from 16 s (2 steps) to 30 s (3 steps) on 4 vCPUs (Intel Xeon), summing to 2.6 min.", "r²SCAN DFPT Γ-point phonons with their ground state, 3 runs (5 atoms, 1,152 k-points): 2.5 to 3.8 min each on 16 vCPUs (Intel Xeon), summing to 9.6 min.", "Together these used 2.7 vCPU-hours."]}}